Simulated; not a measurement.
{"formula": "AgMnAuO4", "space_group": "Imma", "property": "relaxed structure and formation energy", "method": {"name": "r²SCAN+U (U = 1.7 eV on Mn)", "program": "our DFT code", "known_error": "On oxides and halides with a U in our tests, it missed measured formation enthalpies by 0.03 eV per atom and volumes by 1% on average. Its competing phases and elements may have used any of our builds. Put on one zero, their energies agreed within 0.13 meV per atom in nine of ten, but about one magnetic run in fifty ended in another state."}, "notes": ["A learned potential took the relaxation's first steps, and DFT finished it. No distortion of lower symmetry was looked for, except any that an order of spins or orbitals brings, so the crystal may be unstable against one.", "The values with spin–orbit coupling rest on a further run, with no atom moved and the spins started along c. All the others leave it out. In our tests on six compounds, our DFT code and VASP differed by 0.01 eV per atom on average in the coupling's effect on the formation energy.", "The hull is built from a list of measured and predicted phases of these elements, in the same method. Most of those were relaxed by a learned potential and then loosely by DFT, which in a few left the potential's cell as it was.", "The energies of the metals with a U, and of O₂, F₂ and Cl₂, each have a shift that is fitted to measured formation enthalpies.", "A label such as O1 counts that element's sites, in the structure's order.", "The formation energy is relative to fcc Ag, Mn's fitted energy, fcc Au and O₂'s fitted energy.", "Our list of phases has no other structure of this formula, so none was compared.", "A non-collinear magnetic order, of which none was calculated, may be lower.", "In our tests on oxides, the gap in r²SCAN with a U missed measured ones by 0.5 eV on average, and was about as often too wide as too narrow.", "r²SCAN+U can choose the wrong magnetic order, or give one to a crystal that really has none."], "caution": "Some of these results are doubtful; see the notes after them.", "structure": {"cell": {"a": 5.666, "b": 6.003, "c": 10.383}, "sites": [["Ag", "4e", 0, 0.25, 0.6152], ["Mn", "4c", 0.25, 0.25, 0.25], ["Au", "4a", 0, 0, 0], ["O", "8h", 0, 0.0458, 0.2612], ["O", "8i", 0.2227, 0.25, 0.058]], "relaxed_in": "r²SCAN+U (U = 1.7 eV on Mn)", "before_relaxation": {"source": "a calculated one from the Alexandria database", "space_group": "Imma", "cell": {"a": 5.826, "b": 6.122, "c": 10.5}, "sites": [["Ag", "4e", 0, 0.25, 0.6174], ["Mn", "4c", 0.25, 0.25, 0.25], ["Au", "4a", 0, 0, 0], ["O", "8h", 0, 0.0453, 0.2614], ["O", "8i", 0.2223, 0.25, 0.0538]]}}, "values": {"formation_energy_eV_per_atom": -0.845, "energy_above_hull_meV_per_atom": 112, "band_gap_eV": 0.48, "gap_is_direct": false, "least_direct_gap_eV": 0.56, "density_g_per_cm3": 7.97, "volume_Å3_per_atom": 12.61, "magnetic_order": "antiferromagnetic", "kind_of_order_is_decided_in_this_method": true, "net_moment_μB_per_formula_unit": 0.0, "formation_energy_with_spin_orbit_eV_per_atom": -0.856, "band_gap_with_spin_orbit_eV": 0.5, "dimensions_of_bonding": 3, "is_polar": false, "nearest_neighbours_Å": {"Mn–O": 1.88, "Au–O": 2.05, "Ag–O": 2.19}, "neighbours": {"Ag": "4 O (2 at 2.19 and 2 at 2.39 Å) [AgO₄, with angles of 82, 108 and 116°]", "Mn": "6 O (4 at 1.88 and 2 at 2.00 Å) [MnO₆ octahedron, angles 82 to 98°]", "Au": "6 O (4 at 2.05 and 2 at 2.73 Å) [AuO₄ square, angles 76 to 104°]", "O1": "2 Mn at 1.88 Å (98° apart), 1 Ag at 2.19 Å and 1 Au at 2.73 Å", "O2": "1 Mn at 2.00 Å, 2 Au at 2.05 Å and 1 Ag at 2.39 Å"}, "shortest_distances_of_other_pairs_Å": {"Mn–Mn": 2.83, "Au–Au": 3.0, "Mn–Au": 3.32, "Ag–Au": 3.42, "Ag–Mn": 3.6, "Ag–Ag": 3.84}, "lowest_mixture_of_other_formulas": [{"formula": "AgAuO2", "space_group": "P2_1/c", "share_of_atoms": 0.571, "formation_energy_eV_per_atom": -0.298, "structure_is_from": "the Materials Project"}, {"formula": "MnO2", "space_group": "P4_2/mnm", "share_of_atoms": 0.429, "formation_energy_eV_per_atom": -1.836, "structure_is_from": "the Materials Project"}], "energy_above_that_mixture_meV_per_atom": 112}, "notes_on_the_results": {"notes": ["Through its 4 O, Ag shares corners with 6 Mn and 6 Au. Through its 6 O, Mn shares edges with 2 Mn and 4 Au, and corners with 6 Ag. Through its 6 O, Au shares edges with 4 Mn and 2 Au, and corners with 6 Ag.", "Occupations of the d shells' natural orbitals, out of 1 for each spin, with U = 1.7 eV on Mn: Mn, majority 0.99 × 3, 0.51, 0.48 and minority 0.34, 0.29, 0.15, 0.13, 0.12.", "The electrons with a U may settle in several states, and this is the lowest that a search found in this cell.", "The band gap is indirect, from a point near k = (0.16, 0, 0) to the zone-boundary point k = (0.5, 0, 0.5). The least direct gap lies at a point near k = (0.26, 0, 0.12). Here k is in the reciprocal axes of the conventional cell."]}, "run_times": {"relaxation_and_ground_state": ["The learned potential PET-OMat, first guess at the structure, which DFT may not use (14 atoms): 10 s on 4 vCPUs (AMD EPYC).", "Our DFT code, r²SCAN+U single point, 12 runs (14 atoms): from 10 s (32 k-points, spin-polarised, light settings) to 23 s (72 k-points, spin-polarised) on 4 vCPUs (AMD EPYC), summing to 3.3 min.", "Our DFT code, r²SCAN+U single point, 15 runs (spin-polarised): from 9 s (14 atoms, 5×5×5 k-mesh, light settings) to 32 s (56 atoms, 32 k-points, light settings) on 16 vCPUs (AMD EPYC), summing to 4.5 min.", "Our DFT code, r²SCAN+U search for the lowest filling of the orbitals, 2 runs (14 atoms, 16 k-points, spin-polarised, light settings): 11 to 23 s each on 4 vCPUs (AMD EPYC).", "Our DFT code, r²SCAN+U relaxation, 2 runs (14 atoms, 5×5×5 k-mesh, spin-polarised): 18 s (5 steps) and 21 s (8 steps) on 16 vCPUs (AMD EPYC).", "Our DFT code, r²SCAN+U single point with band energies, 3 runs (14 atoms, spin-polarised): from 6 s (72 k-points, bands at 19 k-points) to 28 s (240 k-points, bands at 219 k-points) on 16 vCPUs (AMD EPYC), summing to 51 s.", "Our DFT code, r²SCAN+U+SOC single point with band energies (14 atoms, 72 k-points, bands at 19 k-points): 17 s on 16 vCPUs (AMD EPYC).", "Together these used 1.9 vCPU-hours."]}}